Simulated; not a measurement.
{"formula": "CaGa5", "space_group": "I4/mmm", "property": "electric field gradients and quadrupole couplings", "method": {"name": "r²SCAN", "program": "dft", "known_error": "In our tests on 74 crystals, 83 quadrupole couplings of various elements lay typically 10% from the measured ones, and within 25% four times in five, though small ones can be far off."}, "notes": ["The gradients are for atoms at rest. Vzz is the tensor's principal value of largest size. A coupling is the size of eQVzz/h, for the isotope's tabulated quadrupole moment Q (Stone, IAEA, INDC(NDS)-0833, 2021). A site's number counts its element's sites in the structure's order."], "caution": "Some of these results are doubtful; see the notes after them.", "values": {"sites": {"Ca": {"Vzz_1e21_V_per_m2": 0.15, "asymmetry": 0.0, "isotope": "43Ca", "quadrupole_coupling_size_MHz": 0.149, "highest_NQR_line_MHz": 0.032}, "Ga1": {"Vzz_1e21_V_per_m2": -5.84, "asymmetry": 0.0, "Vzz_axis": "along c", "isotope": "69Ga", "quadrupole_coupling_size_MHz": 24.2, "highest_NQR_line_MHz": 12.1}, "Ga2": {"Vzz_1e21_V_per_m2": -1.99, "asymmetry": 0.0, "Vzz_axis": "along c (towards a neighbouring Ga)", "isotope": "69Ga", "quadrupole_coupling_size_MHz": 8.21, "highest_NQR_line_MHz": 4.11}, "Ga3": {"Vzz_1e21_V_per_m2": -1.76, "asymmetry": 0.0, "Vzz_axis": "along c (towards a neighbouring Ga)", "isotope": "69Ga", "quadrupole_coupling_size_MHz": 7.27, "highest_NQR_line_MHz": 3.64}, "Ga4": {"Vzz_1e21_V_per_m2": -8.47, "asymmetry": 0.71, "Vzz_axis": "along c (towards a neighbouring Ga)", "isotope": "69Ga", "quadrupole_coupling_size_MHz": 35.0, "highest_NQR_line_MHz": 18.9}}}, "structure": {"cell": {"a": 4.302, "c": 25.858}, "sites": [["Ca", "4e", 0, 0, 0.1492], ["Ga", "4d", 0, 0.5, 0.25], ["Ga", "4e", 0, 0, 0.3051], ["Ga", "4e", 0, 0, 0.4], ["Ga", "8g", 0, 0.5, 0.0473]], "relaxed_in": "r²SCAN", "starting_structure": "a calculated one, made by putting other elements into a structure from the Materials Project or the Crystallography Open Database and relaxing it with the learned potential PET-OMat"}, "ground_state": {"method": "r²SCAN", "program": "dft", "energy_above_hull_meV_per_atom": 9, "magnetic_order": "none"}, "notes_on_the_results": {"notes": ["At Ga2, a coarser mesh of k-points changes the gradient by 9%.", "By Löwdin's projections, Ga1's p orbital along the axis of Vzz holds 0.81 electrons, and the two across it 0.63 each on average; Ga2's p orbital along the axis of Vzz holds 0.78 electrons, and the two across it 0.78 each on average; Ga4's p orbital along the axis of Vzz holds 0.77 electrons, and the two across it 0.60 each on average. These counts move charge from anions to cations, so they compare only between sites with like neighbours, and to about 0.03 electron. In our tests an imbalance of under 0.2 electron followed the gradient poorly.", "At Ca, a coarser mesh of k-points may change the gradient by up to a quarter, or by 0.04 × 10²¹ V/m² where it is small."]}, "run_times": {"this_property": ["r²SCAN single point with electric field gradients (12 atoms, 1,125 k-points): 12 s on 16 vCPUs (AMD EPYC).", "r²SCAN single point with electric field gradients (12 atoms, 400 k-points): 19 s on 4 vCPUs (AMD EPYC).", "r²SCAN single point (12 atoms, 400 k-points): 25 s on 4 vCPUs (AMD EPYC).", "Together these used 6.1 vCPU-minutes."]}}